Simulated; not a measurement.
{"formula": "RaZnOS", "space_group": "Cmcm", "property": "band gap", "method": {"name": "HSE06, without phonons or spin–orbit coupling, but for the values that name the coupling", "program": "dft", "known_error": "In our tests on 150 semiconductors to which it gave 1 to 4 eV, HSE06 missed the measured gap by 0.3 eV on average, and was up to about 1 eV too narrow in ionic ones."}, "notes": ["The change that spin–orbit coupling makes to the gap is from HSE06 made self-consistent with it.", "The remaining notes are on the crystal's structure and ground state.", "Nearly all the compounds of Ra from which the hull is built are copies of like elements' compounds, so a missing competing phase is likelier than usual."], "structure": {"cell": {"a": 4.01, "b": 13.212, "c": 6.261}, "sites": [["Ra", "4c", 0, 0.3897, 0.25], ["Zn", "4c", 0, 0.0927, 0.25], ["O", "4a", 0, 0, 0], ["S", "4c", 0, 0.6858, 0.25]], "relaxed_in": "r²SCAN", "starting_structure": "a calculated one, made by putting other elements into a structure from the Materials Project or the Crystallography Open Database, with its cell estimated from like compounds, by learned potentials and a fit to DFT's volumes"}, "values": {"band_gap_eV": 3.3, "gap_type": "direct", "valence_top_at": "Γ", "conduction_bottom_at": "Γ", "least_direct_gap_eV": 3.3, "band_gap_with_spin_orbit_eV": 3.27, "least_direct_gap_with_spin_orbit_eV": 3.27}, "ground_state": {"method": "r²SCAN", "program": "dft", "energy_above_hull_meV_per_atom": 0, "band_gap_eV": 2.63, "band_gap_with_spin_orbit_eV": 2.61, "magnetic_order": "none"}, "run_times": {"this_property": ["HSE06 single point with band energies (8 atoms, 72 k-points, bands at 1 k-point): 8 s on 16 vCPUs (AMD EPYC).", "HSE06 single point (8 atoms, 36 k-points): 9 s on 16 vCPUs (Intel Xeon).", "HSE06+SOC single point (8 atoms, 36 k-points): 16 min on 16 vCPUs (AMD EPYC).", "Together these used 4.3 vCPU-hours."]}}